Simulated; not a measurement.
{"formula": "MnRh4Ge2", "space_group": "R-3m", "property": "altermagnetism and spin splitting", "method": {"name": "r²SCAN", "program": "dft", "known_error": "Its classing of a given order agreed with a second analysis for all 137 antiferromagnets in our tests, so it is as sure as the calculated order and structure."}, "notes": ["The remaining notes are on the crystal's structure and ground state.", "r²SCAN can give a metal moments that are too large, or that the real one lacks, and can choose the wrong order."], "structure": {"cell": {"a": 4.153, "c": 20.403}, "sites": [["Mn", "3a", 0, 0, 0], ["Rh", "6c", 0, 0, 0.1257], ["Rh", "6c", 0, 0, 0.3764], ["Ge", "6c", 0, 0, 0.2466]], "relaxed_in": "r²SCAN", "starting_structure": "a calculated one from the Alexandria database"}, "values": {"is_altermagnet": false, "largest_spin_moment_within_a_sphere_μB": 3.74}, "ground_state": {"method": "r²SCAN", "program": "dft", "energy_above_hull_meV_per_atom": 6, "magnetic_order": "antiferromagnetic"}, "notes_on_the_results": {"notes": ["In the calculated order, spins are parallel out to 7.19 Å, and opposed in all of the Mn–Mn pairs at 7.21 Å and in none at 8.31 Å. The real crystal's pattern can be another.", "It isn't an altermagnet, since a translation takes one spin's atoms to the other's, which makes the two spins' bands the same at every k-point. None of the orders that were searched is one."]}}